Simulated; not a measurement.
{"formula": "TaRh3", "space_group": "Pm-3m", "property": "relaxed structure and ground state", "method": {"name": "PBEsol", "program": "dft", "in_general": "The crystal is relaxed with density functional theory in a plane-wave PAW code, using PBEsol, a GGA functional, with spin. DFT starts from a learned potential's guess (PET-MAD or PET-OMat) where that lies near the starting structure, and from the starting structure too where the guess goes far. A few collinear magnetic orders are tried wherever a moment survives, and the relaxation keeps the starting symmetry unless such an order lowers it. All this is at 0 K, for perfectly ordered crystals, without zero-point energy, spin–orbit coupling, a Hubbard U or long-range dispersion forces."}, "structure": {"cell": {"a": 3.846}, "sites": [["Ta", "1a", 0, 0, 0], ["Rh", "3c", 0, 0.5, 0.5]], "relaxed_in": "PBEsol", "starting_structure": "a measured one from the Crystallography Open Database", "before_relaxation": {"space_group": "Pm-3m", "cell": {"a": 3.86}, "sites": [["Ta", "1a", 0, 0, 0], ["Rh", "3c", 0, 0.5, 0.5]]}}, "values": {"volume_Å3_per_atom": 14.22, "density_g_per_cm3": 14.29, "formation_energy_eV_per_atom": -0.625, "band_gap_eV": 0.0, "magnetic_order": "none"}, "measured": ["Measured at an unlisted temperature: a = 3.860 Å (Transactions of the American Institute of Mining, Metallurgical and Petroleum Engineers 215, 976, 1959; COD 1537859). The relaxed volume is 1.1% smaller."], "notes_on_the_results": {"notes": ["Relaxed TaRh₃: space group Pm-3m, 4 atoms in the primitive cell, 14.22 Å³ per atom, 14.29 g/cm³", "Neighbours: Ta has 12 Rh at 2.72 Å [cuboctahedron]. Rh has 4 Ta at 2.72 Å and 8 Rh at 2.72 Å [cuboctahedron]. The shortest Ta–Ta distance is 3.85 Å.", "Formation energy: −0.625 eV per atom, from bcc Ta (space group Im-3m) and fcc Rh (space group Fm-3m).", "Magnetism: no moments. No lower state came from starting with parallel spins.", "Band gap (PBEsol): none, so it is a metal. The density of states at the Fermi level, averaged over about 0.1 eV, is 0.49 per eV per atom."]}, "run_times": {"this_calculation": ["PBEsol single point, 4 runs (4 atoms): from 3 s (9×9×9 k-mesh, light settings) to 5 s (9×9×9 k-mesh, spin-polarised, light settings) on 4 vCPUs, summing to 17 s.", "PBEsol relaxation, 2 runs (4 atoms): 5 s (686 k-points, 5 steps) and 9 s (3,456 k-points, 4 steps) on 4 vCPUs (AMD EPYC).", "PBEsol single point with band energies (4 atoms, 686 k-points, bands at 140 k-points): 7 s on 4 vCPUs (Intel Xeon).", "Together these used 2.5 vCPU-minutes."]}}